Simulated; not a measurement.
{"formula": "CoSe", "space_group": "Pmmn", "property": "relaxed structure and formation energy", "method": {"name": "r²SCAN+rVV10", "program": "dft", "known_error": "On layered crystals in our tests, it missed measured formation enthalpies by 0.08 eV per atom and volumes by 1.9% on average. Its competing phases and elements may have used any of our builds. Put on one zero, their energies agreed within 0.13 meV per atom in nine of ten, but about one magnetic run in fifty ended in another state."}, "notes": ["The hull is built from a list of measured and predicted phases of these elements, in the same method. Most of those were relaxed by a learned potential and then loosely by DFT, which in a few left the potential's cell as it was.", "In our tests the cohesive energies of 22 transition metals missed by 0.4 eV per atom on average, and a compound carries its elements' errors in proportion.", "The states at the Fermi level are averaged over about 0.1 eV.", "Without a U, r²SCAN+rVV10 can turn an insulating sulfide or selenide with moments into a metal, as r²SCAN did GaV₄S₈ in our tests, though most such metals had no gap in HSE06 either.", "r²SCAN+rVV10 can give a metal moments that are too large, or that the real one lacks, and can choose the wrong order.", "r²SCAN puts the magnetic metals Cr, Fe and Co too low in energy beside many of their compounds, so this crystal's energy above the hull may be too high."], "caution": "Some of these results are doubtful; see the notes after them.", "structure": {"origin_choice": 2, "cell": {"a": 3.663, "b": 3.839, "c": 5.425}, "sites": [["Co", "2a", 0.25, 0.25, 0.0166], ["Se", "2b", 0.25, 0.75, 0.2646]], "relaxed_in": "r²SCAN+rVV10", "before_relaxation": {"source": "a calculated one from the Alexandria database", "space_group": "P2_1/m", "cell": {"a": 3.683, "b": 3.662, "c": 5.968, "beta": 99.79}, "sites": [["Co", "2e", 0.2484, 0.25, 0.4983], ["Se", "2e", 0.682, 0.25, 0.2602]]}}, "values": {"formation_energy_eV_per_atom": -0.201, "energy_above_hull_meV_per_atom": 101, "cohesive_energy_eV_per_atom": 4.05, "band_gap_eV": 0.0, "states_at_fermi_level_per_eV_per_atom": 0.43, "unenhanced_sommerfeld_coefficient_mJ_per_K2_per_mol_of_atoms": 1.02, "density_g_per_cm3": 6.0, "volume_Å3_per_atom": 19.07, "magnetic_order": "antiferromagnetic", "kind_of_order_is_decided_in_this_method": true, "net_moment_μB_per_formula_unit": 0.0, "dimensions_of_bonding": 2, "is_polar": false, "nearest_neighbours_Å": {"Co–Se": 2.34}, "neighbours": {"Co": "4 Se (2 at 2.34 and 2 at 2.38 Å) and 4 Co at 2.66 Å [CoSe₄ tetrahedron, angles 100 to 112°]", "Se": "4 Co (2 at 2.34 and 2 at 2.38 Å)"}, "lowest_mixture_of_other_formulas": [{"formula": "Co3Se4", "space_group": "Fd-3m", "share_of_atoms": 0.875, "formation_energy_eV_per_atom": -0.346, "structure_is_from": "the Materials Project"}, {"formula": "Co", "share_of_atoms": 0.125}], "energy_above_that_mixture_meV_per_atom": 101}, "measured": ["Measured on CoSe (P63/mmc): cohesive energy 721 kJ/mol (heats of formation).", "Measured on CoSe (phase not stated): density 7.65 g/cm³ (hexagonal).", "Measured on CoSe (hexagonal, P63/mmc): density 7.65 g/cm³ (298 K).", "Measured on CoSe (P63/mmc): formation enthalpy -14.6 kcal/mol (298 K).", "Measured on CoSe (P63/mmc): volume 15.12 Å³/atom (diffraction)."], "notes_on_the_results": {"notes": ["DFT reaches this structure both by itself and after a learned potential has taken the relaxation's first steps. No distortion of lower symmetry was looked for, except any that an order of spins or orbitals brings, so the crystal may be unstable against one.", "The crystal's relaxation began in space group P2_1/m with 4 atoms in the primitive cell, and ended within 0.03 Å of the higher symmetry of space group Pmmn.", "Through its 4 Se, Co shares edges with 4 Co, and corners with 4 Co (Co–Se–Co 100 to 110°).", "The strongest bonds, judged by their lengths, form layers, and the shortest contact between those is Se–Se at 3.68 Å.", "The formation energy is relative to ferromagnetic fcc Co (lower in r²SCAN+rVV10 than its usual form) and trigonal Se.", "Another structure of this formula, one built by analogy with a form of MnSe, in space group F-43m, lies 69 meV per atom below the crystal. That structure has a formation energy of −0.270 eV per atom and 21.1 Å³ per atom, and is listed with 2 atoms in its primitive cell. On its own mesh of k-points, that structure's gap is 0.9 eV in r²SCAN+rVV10 (a full calculation may find another magnetic order, and a gap that differs by about 1 eV).", "Another structure of this formula, one from the Materials Project in space group P6_3/mmc, lies 35 meV per atom below the crystal.", "In its magnetic order, a distortion strains the crystal by up to 1.0%, which is averaged out in the structure that is given."]}, "run_times": {"relaxation_and_ground_state": ["The learned potential PET-OMat, first guess at the structure, which DFT may not use (4 atoms): 16 s on 4 vCPUs (AMD EPYC).", "r²SCAN+rVV10 single point, 25 runs: from 8 s (4 atoms, 490 k-points, light settings) to 28 s (4 atoms, 420 k-points, spin-polarised, light settings) on 4 vCPUs, summing to 5.7 min.", "r²SCAN+rVV10 single point, 12 runs (spin-polarised, light settings): from 7 s (8 atoms, 250 k-points) to 17 s (16 atoms, 128 k-points) on 16 vCPUs, summing to 2.0 min.", "r²SCAN+rVV10 relaxation, 23 runs: from 7 s (4 atoms, 200 k-points, spin-polarised, 3 steps) to 87 s (8 atoms, 294 k-points, spin-polarised, 18 steps) on 16 vCPUs, summing to 10 min.", "r²SCAN+rVV10 single point with band energies (8 atoms, 640 k-points, bands at 775 k-points, spin-polarised): 64 s on 16 vCPUs (AMD EPYC).", "Together these used 4.0 vCPU-hours."]}}